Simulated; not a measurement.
{"formula": "Ta2VC2", "space_group": "R-3m", "property": "optical response and colour of a metal", "method": {"name": "r²SCAN", "program": "dft", "known_error": "In our tests on 21 metals, its reflectance near 633 nm missed the measured one by 4 percentage points in the median, but by 19 to 28 in copper, TiN and AuAl₂, and in an earlier test by 38 in VN."}, "notes": ["The spectrum is that of independent particles, without local fields or spin–orbit coupling. The free electrons' damping isn't calculated, but taken as 0.1 eV. The transitions between bands are smeared by 0.1 eV, and their lifetimes, which would smooth peaks and dips, are left out.", "A reflectance is a flat surface's at normal incidence, and the colour is that of its mirror reflection in daylight. They and ε are means over polarisations. The film is free-standing and has that mean ε, and the sunlight is AM1.5G. The sphere is far smaller than the wavelength, and a value for a range is a mean over photon energy. The dip is the lowest clear local minimum from 390 to 750 nm, and its place is only rough.", "The lowest plasmon is taken as the first energy at which ε₁ rises through zero with an ε₂ under 2, or under 5 if that zero is sharp. The strongest peak of energy loss can lie far higher. Over 8 eV ε₁ often grazes zero, so the plasmon can be many eV wide, and another zero could have counted. Its energy hasn't been tested against measurement."], "structure": {"cell": {"a": 3.084, "c": 21.634}, "sites": [["Ta", "6c", 0, 0, 0.2234], ["V", "3a", 0, 0, 0], ["C", "6c", 0, 0, 0.3885]], "relaxed_in": "r²SCAN", "starting_structure": "a calculated one from the Materials Project"}, "values": {"unscreened_plasma_energy_of_free_electrons_eV": 5.0, "least_unscreened_plasma_energy_over_polarisations_eV": 4.72, "polarisation_of_plasmon_and_onset": "along c", "lowest_plasmon_eV": 8.85, "interband_onset_eV": null, "reflectance_percent": {"450 nm": 52, "550 nm": 52, "633 nm": 49, "650 nm": 49}, "permittivity_at_633_nm": {"ε1": 5.4, "ε2": 19}, "dip_in_reflectance": {"wavelength_nm": 620, "reflectance_percent": 49}, "interband_ε2": {"0.5 eV": 45, "0.75 eV": 41, "1 eV": 28, "1.25 eV": 21, "1.5 eV": 24, "2 eV": 18, "3 eV": 20, "5 eV": 11}, "colour_CIELAB": {"L*": 77, "a*": -3, "b*": -2, "C*": 3}, "sunlight_absorbed_by_an_opaque_piece_percent": 43, "daylight_through_a_10_nm_film_percent": 20, "width_of_hyperbolic_range_eV": 0.0, "absorption_of_a_small_sphere_in_water_um2_per_um3": {"400 to 700 nm": 11, "700 to 1350 nm": 5.6}, "mean_interband_ε2_from_800_to_2500_nm": 32}, "ground_state": {"method": "r²SCAN", "program": "dft", "energy_above_hull_meV_per_atom": 66, "magnetic_order": "none"}, "notes_on_the_results": {"notes": ["The free electrons' plasma energy is 5.00 eV (4.7 across c and 5.5 along c). The plasmon is given for light polarised along c, where the crystal conducts best. That polarisation's ε₁ first rises through zero at 1.30 eV, but with an ε₂ of 22 that is too damped to count as a plasmon. The lowest zero that is sharp, or has little loss, is the plasmon at 8.85 eV.", "Up to 8 eV, the mean ε₂ of the transitions between bands has local peaks of 48 at 0.6 eV, 23 at 2.4 eV and 12 at 4.6 eV. For light polarised along c, the ε₂ of the transitions between bands is already over 1 at 0.3 eV, the lowest energy that is looked at, so no onset is given. A clear window, in which it stays under 1 just above the plasmon, is looked for only where the plasmon lies under 5 eV.", "At 633 nm, depending on the polarisation, it reflects 47% across c and 51% along c, a contrast of 4 points.", "Between 0.5 and 5 eV, a small sphere of it in water absorbs with its most prominent peak at 3.79 eV, where its cross-section for each volume is 37 μm² per μm³ and ε is −0.34 + 9.3i for the polarisation that absorbs most. The sphere's plasmon needs ε₁ near −3.5 and a small ε₂.", "From 5.09 eV to 5.90 eV, ε₁ is negative for one polarisation and positive for another, and that is the widest of several such stretches. But to count as hyperbolic it has to be larger in size than ε₂ in both, and no such range is 0.05 eV wide. Within that stretch it comes nearest at 5.44 eV, where ε is 2.8 + 9.5i across c and −4.9 + 11i along c."]}, "run_times": {"this_property": ["r²SCAN single point with independent-particle optics (5 atoms, 1,058 k-points, 529-point k-mesh for the optics, 60 bands, k·p interpolation between the k-points): 39 s on 4 vCPUs (AMD EPYC)."]}}